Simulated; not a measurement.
{"formula": "MnSe2O5", "space_group": "Pbcn", "property": "Bader charges", "method": {"name": "r²SCAN+U (U = 1.7 eV on Mn), with Bader's analysis of the density", "program": "our DFT code", "known_error": "In our tests on over 100 crystals, our DFT code's and VASP's mean charges of an element differed by 0.01 e in the median, and by about 0.3 e at most, in perchlorates, where our DFT code's match a calculation with all the electrons."}, "notes": ["Sites are numbered by element in the order of the structure's list, and are given only where an element's atoms differ by 0.05 e or more.", "A Bader charge is not an oxidation state: in a salt it's usually smaller, and in an alloy it also counts how the atoms share the space.", "Our own script averages the atoms' charges, and gives any maximum of the density on a bond between two like atoms of a non-metal or metalloid to those atoms.", "The remaining notes are on the crystal's structure and ground state.", "In our tests on oxides of divalent Mn or Ni, the gap in r²SCAN with a U was mostly too narrow, by up to 1.8 eV.", "r²SCAN+U can choose the wrong magnetic order, or give one to a crystal that really has none."], "structure": {"cell": {"a": 6.855, "b": 10.656, "c": 6.306}, "sites": [["Mn", "4c", 0, 0.0584, 0.25], ["Se", "8d", 0.1295, 0.3445, 0.0375], ["O", "4c", 0, 0.4288, 0.25], ["O", "8d", 0.1641, 0.0681, 0.546], ["O", "8d", 0.1952, 0.2128, 0.1604]], "relaxed_in": "r²SCAN+U (U = 1.7 eV on Mn)", "starting_structure": "a measured one from the Crystallography Open Database"}, "values": {"mean_charges_e": {"Mn": 1.62, "Se": 2.09, "O": -1.16}, "charges_of_unlike_sites_e": {"O1": -1.06, "O2": -1.21, "O3": -1.16}, "mean_basin_volumes_Å3": {"Mn": 10.3, "Se": 14.7, "O": 15.1}}, "ground_state": {"method": "r²SCAN+U", "program": "our DFT code", "energy_above_hull_meV_per_atom": 0, "magnetic_order": "antiferromagnetic"}, "run_times": {"this_property": ["Our DFT code, r²SCAN+U single point with Bader charges (32 atoms, 90 k-points, spin-polarised): 93 s on 16 vCPUs (AMD EPYC)."]}}